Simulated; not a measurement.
{"formula": "La5Ir3Ga2", "space_group": "I2_13", "property": "Mössbauer parameters", "of": {"nucleus": "193Ir"}, "method": {"name": "r²SCAN", "program": "dft", "known_error": "These runs use's own PAW data, which differ from the ground state's."}, "notes": ["Spin–orbit coupling is left out, which can move the gradients at and beside Ir. In our tests it moved some heavy elements' by next to nothing, and Bi's in Bi₂Se₃ by over half."], "values": {"sites": {"Ir": {"isomer_shift_mm_per_s": 1.93, "quadrupole_splitting_mm_per_s": 6.72, "Vzz_1e21_V_per_m2": 40.8, "asymmetry": 0.64, "Vzz_axis": "at 89° to its shortest bond (to Ga)"}}}, "structure": {"cell": {"a": 9.977}, "sites": [["La", "8a", 0.111, 0.111, 0.111], ["La", "12b", 0.4387, 0, 0.25], ["Ir", "12b", 0.8727, 0, 0.25], ["Ga", "8a", 0.3025, 0.3025, 0.3025]], "relaxed_in": "r²SCAN", "starting_structure": "a guess, made by putting other elements into another crystal's structure, and relaxing or resizing it with learned potentials"}, "ground_state": {"method": "r²SCAN", "program": "dft", "energy_above_hull_meV_per_atom": 0, "magnetic_order": "none"}, "notes_on_the_results": {"notes": ["The parameters are for atoms at rest. Velocities are for the γ ray of 73 keV. The splitting has the sign of eQVzz, for the ground level's tabulated quadrupole moment Q of +751 mb (Stone, IAEA, INDC(NDS)-0833, 2021).", "By Löwdin's projections in the DFT code, Ir's d orbitals hold 8.04 electrons, and dxy + dx²−y² − (dxz + dyz)/2 − dz² is −0.02, with z along the axis of Vzz. These counts move charge from anions to cations, so they compare only between sites with like neighbours, and to about 0.03 electron. A positive imbalance makes Vzz more positive, but uneven p orbitals, which aren't counted, often outweigh it.", "The isomer shift is against Ir metal, from the density at the nucleus by a straight line that is fitted to the measured shifts of 7 sites. So few sites make the known error itself unsure, and five of them are complex ions, which we calculated in salts of our own choice."]}, "run_times": {"this_property": ["r²SCAN single point with electric field gradients (20 atoms, 8×8×8 k-mesh): 4.2 min on 4 vCPUs (Intel Xeon).", "r²SCAN single point with electric field gradients on a coarser k-mesh as a check (20 atoms, 6×6×6 k-mesh): 77 s on 4 vCPUs (Intel Xeon).", "r²SCAN single point (20 atoms, 6×6×6 k-mesh): 35 s on 16 vCPUs (Intel Xeon).", "Together these used 31 vCPU-minutes."]}}